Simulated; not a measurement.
{"formula": "ScAu2Ga", "space_group": "P6_3/mmc", "property": "relaxed structure and formation energy", "method": {"name": "r²SCAN", "program": "our DFT code", "known_error": "On alloys and other crystals with few anions or none in our tests, it missed measured formation enthalpies by 0.05 eV per atom and volumes by 1.5% on average. Its competing phases and elements may have used any of our builds. Put on one zero, their energies agreed within 0.13 meV per atom in nine of ten, but about one magnetic run in fifty ended in another state."}, "notes": ["A learned potential took the relaxation's first steps, and DFT finished it. No distortion of lower symmetry was looked for, except any that an order of spins or orbitals brings, so the crystal may be unstable against one.", "The values with spin–orbit coupling rest on a further run, with no atom moved. All the others leave it out. In our tests on six compounds, our DFT code and VASP differed by 0.01 eV per atom on average in the coupling's effect on the formation energy.", "The hull is built from a list of measured and predicted phases of these elements, in the same method. Most of those were relaxed by a learned potential and then loosely by DFT, which in a few left the potential's cell as it was.", "In our tests the cohesive energies of 22 transition metals missed by 0.4 eV per atom on average, and a compound carries its elements' errors in proportion.", "The states at the Fermi level are averaged over about 0.1 eV.", "The formation energy is relative to hcp Sc (ferromagnetic in r²SCAN, unlike the real metal; the moments lower that metal by about 40 meV per Sc atom), fcc Au and α-Ga."], "structure": {"cell": {"a": 4.434, "c": 8.66}, "sites": [["Sc", "2c", "1/3", "2/3", 0.25], ["Au", "4f", "1/3", "2/3", 0.589], ["Ga", "2a", 0, 0, 0]], "relaxed_in": "r²SCAN", "before_relaxation": {"source": "a calculated one from the Alexandria database", "space_group": "P6_3/mmc", "cell": {"a": 4.487, "c": 8.709}, "sites": [["Sc", "2c", "1/3", "2/3", 0.25], ["Au", "4f", "1/3", "2/3", 0.5892], ["Ga", "2a", 0, 0, 0]]}}, "values": {"formation_energy_eV_per_atom": -0.657, "energy_above_hull_meV_per_atom": 37, "cohesive_energy_eV_per_atom": 4.09, "band_gap_eV": 0.0, "states_at_fermi_level_per_eV_per_atom": 0.52, "unenhanced_sommerfeld_coefficient_mJ_per_K2_per_mol_of_atoms": 1.23, "density_g_per_cm3": 11.46, "volume_Å3_per_atom": 18.43, "magnetic_order": "none", "formation_energy_with_spin_orbit_eV_per_atom": -0.687, "band_gap_with_spin_orbit_eV": 0.0, "states_at_fermi_level_with_spin_orbit_per_eV_per_atom": 0.52, "dimensions_of_bonding": 3, "is_polar": false, "nearest_neighbours_Å": {"Au–Ga": 2.67, "Sc–Au": 2.91}, "neighbours": {"Sc": "8 Au (6 at 2.91 and 2 at 2.94 Å) and 6 Ga at 3.35 Å", "Au": "3 Ga at 2.67 Å, 4 Au (1 at 2.79 and 3 at 2.99 Å) and 4 Sc (3 at 2.91 and 1 at 2.94 Å)", "Ga": "6 Au at 2.67 Å and 6 Sc at 3.35 Å"}, "lowest_mixture_of_other_formulas": [{"formula": "ScAu2", "space_group": "I4/mmm", "share_of_atoms": 0.5, "formation_energy_eV_per_atom": -0.874, "structure_is_from": "the Materials Project"}, {"formula": "AuGa2", "space_group": "Fm-3m", "share_of_atoms": 0.25, "formation_energy_eV_per_atom": -0.225, "structure_is_from": "the Materials Project"}, {"formula": "ScAuGa", "space_group": "Imm2", "share_of_atoms": 0.25, "formation_energy_eV_per_atom": -0.805, "structure_is_by_analogy": true}], "energy_above_that_mixture_meV_per_atom": 37}, "notes_on_the_results": {"notes": ["Another structure of this formula, one built by analogy with a form of ScAu₂Al, in space group Fm-3m, lies 25 meV per atom above the crystal.", "No lower state came from starting with parallel or opposed spins."]}, "run_times": {"relaxation_and_ground_state": ["The learned potential PET-MAD, first guess at the structure, which DFT may not use (8 atoms): 12 s on 4 vCPUs (Intel Xeon).", "Our DFT code, r²SCAN single point, 8 runs: from 9 s (8 atoms, 256 k-points, light settings) to 67 s (16 atoms, 128 k-points, spin-polarised, light settings) on 4 vCPUs (Intel Xeon), summing to 3.4 min.", "Our DFT code, r²SCAN single point, 2 runs (16 atoms, 128 k-points, spin-polarised, light settings): 27 to 30 s each on 16 vCPUs (Intel Xeon).", "Our DFT code, r²SCAN relaxation (8 atoms, 405 k-points, 5 steps): 16 s on 4 vCPUs (Intel Xeon).", "Our DFT code, r²SCAN single point with band energies (8 atoms, 405 k-points, bands at 147 k-points): 26 s on 4 vCPUs (Intel Xeon).", "Our DFT code, r²SCAN single point with density of states (8 atoms, 196 k-points, 1,568-point k-mesh for the density of states): 31 s on 4 vCPUs (Intel Xeon).", "Our DFT code, r²SCAN+SOC single point with density of states (8 atoms, 196 k-points, 1,568-point k-mesh for the density of states): 23 s on 16 vCPUs (Intel Xeon).", "Together these used 41 vCPU-minutes."]}}